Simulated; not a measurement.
{"formula": "CeRhSn", "space_group": "P-62m", "property": "altermagnetism and spin splitting", "method": {"name": "r²SCAN", "program": "dft", "known_error": "Its classing of a given order agreed with a second analysis for all 137 antiferromagnets in our tests, so it is as sure as the calculated order and structure."}, "notes": ["The values leave out spin–orbit coupling.", "The remaining notes are on the crystal's structure and ground state.", "r²SCAN leaves the 4f electron of trivalent Ce at the Fermi level, which can make an insulator a metal. A partly filled 4f shell has several states in r²SCAN, and a calculation can end in one that is up to 0.1 eV per atom above the lowest.", "r²SCAN can give a metal moments that are too large, or that the real one lacks, and can choose the wrong order."], "caution": "The crystal's structure or ground state is in some doubt; see the notes after the results.", "structure": {"cell": {"a": 7.464, "c": 4.092}, "sites": [["Ce", "3f", 0.4153, 0, 0], ["Rh", "1a", 0, 0, 0], ["Rh", "2d", "1/3", "2/3", 0.5], ["Sn", "3g", 0.7501, 0, 0.5]], "relaxed_in": "r²SCAN", "starting_structure": "a calculated one from the Materials Project"}, "values": {"is_altermagnet": false, "largest_spin_moment_within_a_sphere_μB": 0.74}, "ground_state": {"method": "r²SCAN", "program": "dft", "energy_above_hull_meV_per_atom": 0, "magnetic_order": "antiferromagnetic", "kind_of_order_is_decided_in_this_method": false}, "notes_on_the_results": {"notes": ["In the calculated order, spins are opposed in 2/3 of the Ce–Ce pairs at 3.89 Å and in all at 4.09 Å. The real crystal's pattern can be another.", "It isn't an altermagnet, since a translation takes one spin's atoms to the other's, which makes the two spins' bands the same at every k-point. None of the orders that were searched is one.", "The remaining notes are on the crystal's structure and ground state.", "Learned potentials relaxed some other structures of this formula and put them higher, and DFT didn't calculate them, so one may still be lower.", "The magnetic order is undecided, since the lowest states are too close to rank with confidence.", "In its magnetic order, a distortion strains the crystal by up to 0.2% and shifts atoms by up to 0.06 Å, which is averaged out in the structure that is given."]}}